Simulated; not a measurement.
{"formula": "KIn(TeO3)2", "space_group": "Pnma", "property": "relaxed structure and ground state", "method": {"name": "rev-vdW-DF2", "program": "VASP 6.6.1", "in_general": "The crystal is relaxed with density functional theory in VASP, a plane-wave PAW code, using rev-vdW-DF2, a nonlocal van der Waals functional, with spin. DFT starts from a learned potential's guess (PET-MAD or PET-OMat) where that lies near the starting structure, and from the starting structure too where the guess goes far. A few collinear magnetic orders are tried wherever a moment survives, and the relaxation keeps the starting symmetry unless such an order lowers it. All this is at 0 K, for perfectly ordered crystals, without zero-point energy, spin–orbit coupling or a Hubbard U. VASP gives the energies, forces and stresses, and our own optimiser moves the atoms and the cell, with the stress corrected for the finite cutoff."}, "values": {"volume_Å3_per_atom": 16.03, "density_g_per_cm3": 5.23, "formation_energy_eV_per_atom": -1.447, "band_gap_eV": 2.8, "least_direct_gap_eV": 2.8, "magnetic_order": "none"}, "structure": {"cell": {"a": 13.258, "b": 5.906, "c": 8.192}, "sites": [["K", "4c", 0.1335, 0.25, 0.0106], ["In", "4c", 0.4104, 0.25, 0.7849], ["Te", "4c", 0.1948, 0.25, 0.5097], ["Te", "4c", 0.4204, 0.25, 0.2173], ["O", "4c", 0.3377, 0.25, 0.5441], ["O", "4c", 0.4914, 0.25, 0.0144], ["O", "8d", 0.0105, 0.5056, 0.8137], ["O", "8d", 0.2013, 0.005, 0.36]], "relaxed_in": "rev-vdW-DF2", "starting_structure": "a measured one from the Crystallography Open Database", "before_relaxation": {"space_group": "Pnma", "cell": {"a": 13.304, "b": 5.834, "c": 8.251}, "sites": [["K", "4c", 0.1306, 0.25, 0.005], ["In", "4c", 0.4074, 0.25, 0.7878], ["Te", "4c", 0.1974, 0.25, 0.5109], ["Te", "4c", 0.4248, 0.25, 0.214], ["O", "4c", 0.3361, 0.25, 0.5518], ["O", "4c", 0.4877, 0.25, 0.0118], ["O", "8d", 0.006, 0.5072, 0.8063], ["O", "8d", 0.2014, 0.0056, 0.3662]]}}, "measured": ["Measured at 298 K: a = 13.304 Å, b = 5.834 Å and c = 8.251 Å (Bae et al., Inorganic Chemistry, 2014; COD 4341255). The relaxed volume is 0.2% larger. In the measured cell, the relaxed fractional coordinates put every atom within 0.09 Å of its measured place."], "notes_on_the_results": {"notes": ["Relaxed KIn(TeO₃)₂: space group Pnma, 40 atoms in the primitive cell, 16.03 Å³ per atom, 5.23 g/cm³", "Neighbours: K has 10 O at 2.74 to 3.33 Å [1 more O at 3.95 Å]. In has 6 O (3 at 2.17 and 3 at 2.20 Å) [InO₆ octahedron, angles 86 to 95°]. Te1 and Te2 have 3 O at 1.88 to 1.91 Å [TeO₃ trigonal pyramid]. O1 and O3 have 1 Te at 1.88 to 1.91 Å, 1 In at 2.17 to 2.20 Å (Te–O–In 125 to 133°) and 2 K at 2.74 to 2.99 Å. O2 has 1 Te at 1.91 Å and 1 In at 2.17 Å (Te–O–In 121°). O4 has 1 Te at 1.90 Å, 1 In at 2.20 Å (Te–O–In 132°) and 2 K at 2.93 and 3.33 Å. The shortest K–Te distance is 3.60 Å and K–In 3.76 Å.", "Formation energy: −1.447 eV per atom, from bcc K (space group Im-3m), tetragonal In (space group I4/mmm), trigonal Te (space group P3_121) and O₂ molecules.", "Magnetism: no moments survive from a start with parallel spins.", "Band gap (rev-vdW-DF2): 2.80 eV, direct, at Γ."]}, "run_times": {"this_calculation": ["The learned potential PET-MAD, first guess at the structure, which DFT may not use (40 atoms): 16 s on 4 vCPUs (AMD EPYC).", "VASP, rev-vdW-DF2 single point, 2 runs (40 atoms): 4.4 min (8 k-points, spin-polarised, light settings) and 6.0 min (36 k-points) on 32 vCPUs (AMD EPYC).", "The learned potential PET-OMat, finite-difference Hessian to precondition DFT's relaxation (40 atoms): 16 s on 4 vCPUs (AMD EPYC).", "VASP, rev-vdW-DF2 relaxation (40 atoms, 8 k-points, 4 steps): 8.6 min on 32 vCPUs (AMD EPYC).", "VASP, rev-vdW-DF2 single point with band energies (40 atoms, 18 k-points, bands at 51 k-points): 20 min on 32 vCPUs (AMD EPYC).", "Together these used 21 vCPU-hours."]}}